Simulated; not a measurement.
{"formula": "CaBi2PuO8", "space_group": "Cmmm", "property": "magnetic ground state among collinear orders", "method": {"name": "r²SCAN", "program": "dft", "known_error": "On compounds of Ce, Yb and the actinides in our tests, it told rightly whether a magnet has a net moment or is an antiferromagnet in 29 of 41, and gave moments to 30 of 43 that have no magnetic order."}, "notes": ["The moments are spins alone, and a site's is that within a sphere whose radius is about 0.4 of its atom's shortest bond.", "A label such as O2 counts that element's sites, in the structure's order.", "The values with spin–orbit coupling rest on a further run, with no atom moved and the spins started along c. All the others leave it out. A small change in an actinide's spin doesn't show that the coupling matters little.", "A partly filled 5f shell has several states in r²SCAN, and a calculation can end in one that is up to 0.1 eV per atom above the lowest, with another gap and another ranking of the magnetic orders.", "The moments on plutonium are the spins alone, without the orbital moment, which opposes the spin and is usually as large or larger. The real moments on plutonium, and their order, may be quite different, or they may vanish.", "r²SCAN can give a metal moments that are too large, or that the real one lacks, and can choose the wrong order."], "caution": "Some of these results are doubtful; see the notes after them.", "structure": {"cell": {"a": 7.189, "b": 7.256, "c": 6.933}, "sites": [["Ca", "2a", 0, 0, 0], ["Bi", "4l", 0, 0.5, 0.2475], ["Pu", "2d", 0, 0, 0.5], ["O", "4i", 0, 0.3152, 0], ["O", "4j", 0, 0.3021, 0.5], ["O", "8o", 0.1864, 0, 0.2842]], "relaxed_in": "r²SCAN", "starting_structure": "a calculated one from the Alexandria database"}, "values": {"magnetic_order": "antiferromagnetic", "kind_of_order_is_decided_in_this_method": true, "net_moment_μB_per_formula_unit": 0.0, "site_moments_μB": {"Pu": [1.99, -1.99], "O2": [0.06, -0.06], "O3": [0.1, -0.1]}, "with_spin_orbit": {"sizes_of_spin_moments_μB": {"Pu": 1.81}}, "without_it_on_the_same_k_points": {"sizes_of_spin_moments_μB": {"Pu": 1.99}}, "list_of_orders": [{"order": "the ground state's order (spins opposed in all of the Pu–Pu pairs at 5.11 Å and all at 6.93 Å)", "energy_meV_per_magnetic_atom": -14.7}, {"order": "spins opposed in all of the Pu–Pu pairs at 5.11 Å and none at 6.93 Å", "energy_meV_per_magnetic_atom": -14.7}, {"order": "spins opposed in half of the Pu–Pu pairs at 5.11 Å and none at 6.93 Å", "energy_meV_per_magnetic_atom": -8.3}, {"order": "parallel spins", "energy_meV_per_magnetic_atom": 0}]}, "ground_state": {"method": "r²SCAN", "program": "dft", "energy_above_hull_meV_per_atom": 70}, "notes_on_the_results": {"notes": ["By their coarse meshes of k-points, the list's energies can be several meV off.", "Spins are opposed in all of the Pu–Pu pairs at 5.11 Å and in all at 6.93 Å.", "This is the lowest state found from 12 collinear starts. The list's distances and energies, per Pu, are from rougher runs with fewer k-points, on one structure close to the final one. With the two compared states relaxed and with the full k-points, this state lies 13.9 meV per Pu below parallel spins. The list leaves out further states, from +9.9 up.", "r²SCAN puts the filled 5f levels of plutonium too high and the empty ones too low, which can close a gap. Such salts are usually insulators, so the real crystal may well have a gap."]}}